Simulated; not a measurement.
{"formula": "CaZnAl", "space_group": "R-3m", "property": "plasma frequency and Fermi velocity", "method": {"name": "r²SCAN", "program": "The DFT code and BoltzTraP2 26.3.1", "known_error": "In our tests on 28 metals, its plasma frequencies missed the measured ones by 13% in the median and were mostly too high, most of all in the magnets Fe and FeSn, at 1.7 and 2.6 times the measured."}, "notes": ["BoltzTraP2 interpolated the bands from 515 irreducible k-points. The sums over the Fermi surface are at 300 K, without spin–orbit coupling. The plasma frequency is Drude's, unscreened. All electrons are taken to have one mean free path λ, which isn't calculated. Correlations that make electrons heavier are left out."], "structure": {"cell": {"a": 5.616, "c": 40.146}, "sites": [["Ca", "6c", 0, 0, 0.2372], ["Ca", "6c", 0, 0, 0.3204], ["Ca", "6c", 0, 0, 0.4569], ["Zn", "18h", 0.1625, 0.8375, 0.6121], ["Al", "3a", 0, 0, 0], ["Al", "6c", 0, 0, 0.1074], ["Al", "9d", 0.5, 0, 0.5]], "relaxed_in": "r²SCAN", "starting_structure": "a calculated one from the Alexandria database"}, "values": {"plasma_frequency_eV": 3.74, "rms_fermi_velocity_1e5_m_per_s": 5.25, "resistivity_times_mean_free_path_1e-16_ohm_m2": 19.3, "lowest_plasma_frequency_eV": 3.34, "highest_plasma_frequency_eV": 3.93, "resistivity_times_mean_free_path_along_best_axis_1e-16_ohm_m2": 17.6, "resistivity_times_mean_free_path_along_worst_axis_1e-16_ohm_m2": 23.9}, "ground_state": {"method": "r²SCAN", "program": "dft", "energy_above_hull_meV_per_atom": 2, "magnetic_order": "none"}, "notes_on_the_results": {"notes": ["The plasma frequency is 3.93 eV in the ab plane and 3.34 along c, with a root mean square of 3.74. On their own k-mesh, these sums have 0.39 states per eV and atom at the Fermi level.", "The resistivity times λ is 17.6 × 10⁻¹⁶ Ω m² in the ab plane and 23.9 along c, with a harmonic mean of 19.3."]}, "run_times": {"this_property": ["r²SCAN single point with band energies, 7 runs (18 atoms, 121 k-points): from 7 s (bands at 80 k-points) to 63 s (bands at 320 k-points) on 16 vCPUs, summing to 3.4 min.", "BoltzTraP2, band interpolation and Boltzmann transport, 4 runs (18 atoms, 9 bands): from 6 s (42 irreducible k-points) to 10 s (515 irreducible k-points) on 4 vCPUs (AMD EPYC), summing to 29 s.", "Together these used 56 vCPU-minutes."]}}